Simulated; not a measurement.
{"formula": "Hg2B2F7", "space_group": "P-1", "property": "relaxed structure and formation energy", "method": {"name": "r²SCAN+rVV10", "program": "dft", "known_error": "On layered crystals in our tests, it missed measured formation enthalpies by 0.08 eV per atom and volumes by 1.9% on average; but in 131 F-rich crystals, r²SCAN+rVV10, mostly without a U, made every volume smaller than the measured one, by 6% on average. Its competing phases and elements may have used any of our builds. Put on one zero, their energies agreed within 0.13 meV per atom in nine of ten, but about one magnetic run in fifty ended in another state."}, "notes": ["The values with spin–orbit coupling rest on a further run, with no atom moved. All the others leave it out.", "The hull is built from a list of measured and predicted phases of these elements, in the same method. Most of those were relaxed by a learned potential and then loosely by DFT, which in a few left the potential's cell as it was.", "The states at the Fermi level are averaged over about 0.1 eV.", "A label such as F1 counts that element's sites, in the structure's order.", "Our list of phases has no other structure of this formula, so none was compared."], "structure": {"cell": {"a": 5.148, "b": 5.735, "c": 6.878, "alpha": 60.76, "beta": 65.78, "gamma": 75.6}, "sites": [["Hg", "2i", 0.2363, 0.5669, 0.4901], ["B", "2i", 0.2426, 0.8475, 0.8659], ["F", "1a", 0, 0, 0], ["F", "2i", 0.1776, 0.9215, 0.6679], ["F", "2i", 0.2135, 0.5851, 0.0204], ["F", "2i", 0.488, -0.0556, 0.819]], "relaxed_in": "r²SCAN+rVV10", "before_relaxation": {"source": "a calculated one from the Alexandria database", "space_group": "P-1", "cell": {"a": 5.375, "b": 6.015, "c": 7.08, "alpha": 66.65, "beta": 69.05, "gamma": 82.61}, "sites": [["Hg", "2i", 0.2489, 0.5481, 0.4865], ["B", "2i", 0.2278, 0.8652, 0.871], ["F", "1a", 0, 0, 0], ["F", "2i", 0.145, 0.8755, 0.7036], ["F", "2i", 0.2292, 0.6362, 0.0236], ["F", "2i", 0.4557, 0.0005, 0.7982]]}}, "values": {"formation_energy_eV_per_atom": -2.477, "energy_above_hull_meV_per_atom": 14, "cohesive_energy_eV_per_atom": 4.32, "band_gap_eV": 0.0, "states_at_fermi_level_per_eV_per_atom": 0.04, "unenhanced_sommerfeld_coefficient_mJ_per_K2_per_mol_of_atoms": 0.08, "density_g_per_cm3": 5.72, "volume_Å3_per_atom": 14.66, "magnetic_order": "none", "formation_energy_with_spin_orbit_eV_per_atom": -2.468, "band_gap_with_spin_orbit_eV": 0.0, "states_at_fermi_level_with_spin_orbit_per_eV_per_atom": 0.04, "dimensions_of_bonding": 2, "is_polar": false, "nearest_neighbours_Å": {"B–F": 1.35, "Hg–Hg": 2.66}, "neighbours": {"Hg": "2 Hg at 2.66 and 2.67 Å and 1 F at 2.75 Å [1 more F at 2.84 Å]", "B": "4 F (3 at 1.35 to 1.37 and 1 at 1.57 Å)", "F1": "2 B at 1.57 Å (180° apart)", "F2": "1 B at 1.37 Å and 1 Hg at 2.75 Å (B–F–Hg 122°)", "F3": "1 B at 1.35 Å", "F4": "1 B at 1.36 Å"}, "lowest_mixture_of_other_formulas": [{"formula": "HgBF4", "space_group": "P-1", "share_of_atoms": 0.545, "formation_energy_eV_per_atom": -2.556, "structure_is_by_analogy": true}, {"formula": "BF3", "space_group": "P2_1/c", "share_of_atoms": 0.364, "formation_energy_eV_per_atom": -3.015, "structure_is_from": "the Materials Project"}, {"formula": "Hg", "share_of_atoms": 0.091}], "energy_above_that_mixture_meV_per_atom": 14}, "notes_on_the_results": {"notes": ["DFT reaches this structure both by itself and after a learned potential has taken the relaxation's first steps. No distortion of lower symmetry was looked for, except any that an order of spins or orbitals brings, so the crystal may be unstable against one.", "Through its 4 F, B shares a corner with 1 B (B–F–B 180°). That count leaves out Hg.", "The strongest bonds, judged by their lengths, form layers, and the shortest contact between those is F–F at 2.77 Å.", "The formation energy is relative to solid Hg, α-rhombohedral B and F₂ molecules.", "No lower state came from starting with parallel spins."]}, "run_times": {"relaxation_and_ground_state": ["The learned potential PET-MAD, first guess at the structure, which DFT may not use (11 atoms): 17 s on 4 vCPUs (AMD EPYC).", "r²SCAN+rVV10 single point, 5 runs (11 atoms): from 6 s (120 k-points, light settings) to 15 s (120 k-points, spin-polarised, light settings) on 16 vCPUs (Intel Xeon), summing to 48 s.", "r²SCAN+rVV10 relaxation, 5 runs (11 atoms): from 17 s (96 k-points, 9 steps) to 58 s (245 k-points, 14 steps) on 16 vCPUs (Intel Xeon), summing to 2.8 min.", "r²SCAN+rVV10 single point with band energies (11 atoms, 288 k-points, bands at 751 k-points): 19 s on 16 vCPUs (Intel Xeon).", "r²SCAN+rVV10 single point with density of states (11 atoms, 120 k-points, 960-point k-mesh for the density of states): 25 s on 16 vCPUs (Intel Xeon).", "r²SCAN+rVV10+SOC single point with density of states (11 atoms, 120 k-points, 960-point k-mesh for the density of states): 72 s on 16 vCPUs (Intel Xeon).", "Together these used 90 vCPU-minutes."]}}